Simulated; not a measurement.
{"formula": "CoBO3", "space_group": "P-1", "property": "electric field gradients and quadrupole couplings", "method": {"name": "r²SCAN+U (U = 2.3 eV on Co)", "program": "dft", "known_error": "In our tests on 74 crystals, none a known magnet or with a U, 83 quadrupole couplings lay typically 10% from the measured ones, but small ones can be far off, and in four salts with nearly degenerate d orbitals Fe's Mössbauer splittings were mostly 1.6 to 3 times too large."}, "notes": ["The gradients are for atoms at rest. Vzz is the tensor's principal value of largest size. A coupling is the size of eQVzz/h, for the isotope's tabulated quadrupole moment Q (Stone, IAEA, INDC(NDS)-0833, 2021). A site's number counts its element's sites in the structure's order.", "The gradients are those of the magnetic state, whose order, uneven filling of the orbitals or slight distortion can give a site a gradient or an asymmetry that the structure's symmetry forbids. Where it makes a site's atoms differ, the largest is given. An NQR line leaves out the hyperfine field of that order, which would split it.", "The remaining notes are on the crystal's structure and ground state.", "In our tests on oxides, the gap in r²SCAN with a U missed measured ones by 0.5 eV on average, and was about as often too wide as too narrow.", "r²SCAN+U can choose the wrong magnetic order, or give one to a crystal that really has none."], "caution": "The crystal's structure or ground state is in some doubt; see the notes after the results.", "structure": {"cell": {"a": 4.795, "b": 5.232, "c": 5.464, "alpha": 88.87, "beta": 73.07, "gamma": 65.32}, "sites": [["Co", "2i", 0.0596, 0.3487, 0.239], ["B", "2i", 0.3796, 0.7094, 0.2422], ["O", "2i", 0.1914, 0.9798, 0.2137], ["O", "2i", 0.237, 0.5515, 0.3861], ["O", "2i", 0.2937, 0.4076, 0.8804]], "relaxed_in": "r²SCAN+U (U = 2.3 eV on Co)", "starting_structure": "a calculated one from the Alexandria database"}, "values": {"sites": {"Co": {"Vzz_1e21_V_per_m2": 13.9, "asymmetry": 0.09, "isotope": "59Co", "quadrupole_coupling_size_MHz": 141, "highest_NQR_line_MHz": 30.2}, "B": {"Vzz_1e21_V_per_m2": 2.75, "asymmetry": 0.05, "Vzz_axis": "at 88° to its shortest bond (to O)", "isotope": "11B", "quadrupole_coupling_size_MHz": 2.7, "highest_NQR_line_MHz": 1.35}, "O1": {"Vzz_1e21_V_per_m2": 6.37, "asymmetry": 0.46, "isotope": "17O", "quadrupole_coupling_size_MHz": 3.94, "highest_NQR_line_MHz": 1.14}, "O2": {"Vzz_1e21_V_per_m2": -7.17, "asymmetry": 0.53, "isotope": "17O", "quadrupole_coupling_size_MHz": 4.44, "highest_NQR_line_MHz": 1.27}, "O3": {"Vzz_1e21_V_per_m2": -5.76, "asymmetry": 0.74, "isotope": "17O", "quadrupole_coupling_size_MHz": 3.56, "highest_NQR_line_MHz": 0.985}}}, "ground_state": {"method": "r²SCAN+U", "program": "dft", "energy_above_hull_meV_per_atom": 114, "magnetic_order": "antiferromagnetic", "kind_of_order_is_decided_in_this_method": false}, "notes_on_the_results": {"notes": ["By Löwdin's projections, B's p orbital along the axis of Vzz holds 0.50 electrons, and the two across it 0.62 each on average. These counts move charge from anions to cations, so they compare only between sites with like neighbours, and to about 0.03 electron. In our tests an imbalance of under 0.2 electron followed the gradient poorly.", "The remaining notes are on the crystal's structure and ground state.", "Another structure of this formula, one built by analogy with a form of FeBO₃, in space group R-3c, lies 64 meV per atom below the crystal.", "The electrons with a U may settle in several states, and this is the lowest that a search found in this cell."]}, "run_times": {"this_property": ["r²SCAN+U single point with electric field gradients (20 atoms, 168 k-points, spin-polarised): 30 s on 16 vCPUs (Intel Xeon).", "r²SCAN+U single point (20 atoms, 168 k-points, spin-polarised): 23 s on 16 vCPUs (AMD EPYC).", "Together these used 14 vCPU-minutes."]}}